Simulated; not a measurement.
{"formula": "Hg3Te2Cl2", "space_group": "I2_13", "property": "infrared spectrum", "method": {"name": "r²SCAN+rVV10, from the harmonic vibrations at Γ and the Born charges, with the response to a field in r²SCAN", "program": "dft", "known_error": "In our tests of r²SCAN on 200 measured infrared and Raman lines of 41 crystals, half of the frequencies were within 1.6% and nine in ten within 7%, soft ones worst, but no intensity was compared with a measurement."}, "notes": ["By symmetry, the optical modes are 3A + 3E, seen in Raman spectra alone; and 10T, seen in both Raman and infrared spectra.", "Only a few kinds of bond are examined in naming a mode's motion, so it may also stretch others.", "The lines are at their harmonic, transverse frequencies. Stability away from Γ wasn't calculated. Intensities are areas, averaged over directions and for a mole of the formula as it's written. A relative one has the largest as 100, and is null where symmetry forbids the line. Only the main shares of the kinetic energy are given.", "The values leave out spin–orbit coupling.", "The remaining notes are on the crystal's structure and ground state.", "The gap in r²SCAN+rVV10 is typically 20 to 30% too narrow, by our tests."], "caution": "Some of these results are doubtful; see the notes after them.", "values": {"infrared_active_lines": 10, "strongest_line_cm-1": 94, "its_intensity_km_per_mol": 420, "total_intensity_km_per_mol": 918, "highest_polar_longitudinal_frequency_cm-1": 186, "lines": [{"frequency_cm-1": 12, "symmetry": "T", "relative_intensity": 0, "raman_active": true, "kinetic_energy": "Hg 98%"}, {"frequency_cm-1": 26, "symmetry": "T", "relative_intensity": 4, "raman_active": true, "kinetic_energy": "Hg 53%, Te 46%"}, {"frequency_cm-1": 36, "symmetry": "E", "relative_intensity": null, "raman_active": true, "kinetic_energy": "Hg 99%"}, {"frequency_cm-1": 41, "symmetry": "T", "relative_intensity": 21, "raman_active": true, "kinetic_energy": "Hg 71%, Te 27%"}, {"frequency_cm-1": 42, "symmetry": "A", "relative_intensity": null, "raman_active": true, "kinetic_energy": "Hg 99%"}, {"frequency_cm-1": 69, "symmetry": "T", "relative_intensity": 2, "raman_active": true, "kinetic_energy": "Hg 95%"}, {"frequency_cm-1": 76, "symmetry": "A", "relative_intensity": null, "raman_active": true, "kinetic_energy": "Cl 91%"}, {"frequency_cm-1": 90, "symmetry": "T", "relative_intensity": 19, "raman_active": true, "kinetic_energy": "Cl 87%"}, {"frequency_cm-1": 94, "symmetry": "T", "relative_intensity": 100, "raman_active": true, "kinetic_energy": "Cl 76%, Te 16%"}, {"frequency_cm-1": 95, "symmetry": "E", "relative_intensity": null, "raman_active": true, "kinetic_energy": "Cl 61%, Te 38%"}, {"frequency_cm-1": 112, "symmetry": "T", "relative_intensity": 54, "raman_active": true, "kinetic_energy": "Cl 96%"}, {"frequency_cm-1": 141, "symmetry": "T", "relative_intensity": 2, "raman_active": true, "kinetic_energy": "Te 73%, Cl 27%"}, {"frequency_cm-1": 142, "symmetry": "A", "relative_intensity": null, "raman_active": true, "kinetic_energy": "Te 92%", "motion": "stretches Hg–Te"}, {"frequency_cm-1": 142, "symmetry": "E", "relative_intensity": null, "raman_active": true, "kinetic_energy": "Te 61%, Cl 39%"}, {"frequency_cm-1": 173, "symmetry": "T", "relative_intensity": 10, "raman_active": true, "kinetic_energy": "Hg 53%, Te 46%", "motion": "stretches Hg–Te"}, {"frequency_cm-1": 185, "symmetry": "T", "relative_intensity": 5, "raman_active": true, "kinetic_energy": "Hg 52%, Te 47%", "motion": "stretches Hg–Te"}]}, "structure": {"cell": {"a": 9.312}, "sites": [["Hg", "12b", 0.3129, 0, 0.25], ["Te", "8a", 0.2861, 0.2861, 0.2861], ["Cl", "8a", 0.0272, 0.0272, 0.0272]], "relaxed_in": "r²SCAN+rVV10", "starting_structure": "a measured one from the Crystallography Open Database"}, "ground_state": {"method": "r²SCAN+rVV10", "program": "dft", "energy_above_hull_meV_per_atom": 0, "magnetic_order": "none"}, "notes_on_the_results": {"notes": ["The Born charges, as means over directions and each element's atoms, are 1.98 for Hg, −0.97 for Te and −2.01 for Cl. A line's dipole needn't follow from the mean Born charges, since their principal values run from 1.59 to 2.55 for Hg, from −1.16 to −0.60 for Te and from −2.24 to −1.54 for Cl. A flat surface's strongest phonon polariton, at which the permittivity is −1, lies at 134 cm⁻¹, and most of its motion is that of lines of higher frequency than the one at 94 cm⁻¹.", "The lowest vibration at Γ, at 12 cm⁻¹, is too near zero to tell whether the crystal would distort.", "The remaining notes are on the crystal's structure and ground state.", "An estimate puts this formula's other structure higher. It rests on a stored DFT result in the DFT code's r²SCAN, shifted by a fit to the scale of the DFT code's r²SCAN+rVV10. Only the shift depends on a structure that a learned potential relaxed."]}, "run_times": {"this_property": ["r²SCAN+rVV10 finite-difference Γ-point phonons with their ground state (14 atoms, 32 k-points): 53 s on 16 vCPUs (AMD EPYC).", "r²SCAN DFPT permittivity and Born charges with their ground state (14 atoms, 32 k-points, 108-point k-mesh for the density and further k-points of its own for the field's response): 58 s on 16 vCPUs (AMD EPYC).", "Together these used 30 vCPU-minutes."]}}